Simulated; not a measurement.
{"formula": "K2LiCdCl5", "space_group": "Cmc2_1", "property": "phonon spectrum", "method": {"name": "harmonic phonons by finite displacements in r²SCAN+rVV10", "program": "The DFT code for the forces and phonopy 4.13 for the interpolation, with our own scripts for the force constants and sums", "known_error": "In our tests of r²SCAN on insulators without moments, the highest optical frequency at Γ, without any longitudinal shift, was typically 1.3% from the measured one (91 crystals) and the entropy at 298 K 1.2% (62), with nine in ten within about 6 and 4%, but one soft polar mode was 30% too low."}, "notes": ["The force constants are from frozen waves at 6 distinct wavevectors, on a superlattice that is at least 8 Å across.", "The LO–TO splitting is from Born charges and ε∞ found by perturbation theory with r²SCAN.", "The optical frequencies at Γ are without the shift of the longitudinal modes.", "On a superlattice under 10 Å across the displacements may be off by 5% or more, since it has few of the long waves on which they rest.", "The sums over the modes are given whether or not the crystal survives to each temperature, and leave out anharmonicity and thermal expansion.", "An instability between the calculated wavevectors could be missed, as could a weak one to a uniform strain.", "The Debye temperature is that of a Debye spectrum with the same mean frequency, and can lie far from the usual one, which rests on the sound waves.", "The dispersion's lines are in the reciprocal axes of the conventional cell, and run from Γ up to the wave that doubles the primitive cell. A point with * is interpolated, which is least sure for the lowest branches, and can make a real mode imaginary. At ζ = 0 the longitudinal modes have their shift for that direction. On a superlattice under 10 Å across, a low mode with * can be off by half or more, as one was in our test of HfVGe.", "Wavevectors q are in the reciprocal axes of the conventional cell. After ≡ comes the shortest equivalent one.", "The remaining notes are on the crystal's structure and ground state.", "The gap of a halide in r²SCAN+rVV10 is typically 25 to 35% too narrow, by our tests."], "values": {"has_imaginary_modes": false, "highest_frequency_cm-1": 460, "optical_frequencies_at_gamma_cm-1": [35, 41, 50, 56, 58, 63, 67, 69, 75, 80, 85, 91, 96, 97, 102, 105, 111, 113, 115, 117, 129, 130, 132, 136, 137, 143, 147, 149, 160, 160, 161, 162, 167, 168, 168, 170, 174, 182, 188, 191, 200, 216, 216, 228, 228, 258, 259, 358, 358, 436, 456], "highest_longitudinal_frequency_at_gamma_cm-1": 460, "frequencies_at_zone_boundary_cm-1": {"q = (1, 0, 0) ≡ (0, 1, 0)": [22, 33, 35, 36, 40, 43, 49, 50, 61, 67, 69, 78, 86, 86, 92, 93, 96, 104, 108, 109, 120, 122, 122, 124, 124, 127, 131, 140, 142, 148, 151, 154, 156, 158, 159, 164, 166, 166, 174, 180, 186, 189, 198, 198, 217, 220, 239, 242, 277, 280, 358, 358, 437, 458], "q = (0, 0, 1/2)": [25, 25, 28, 28, 38, 38, 60, 60, 60, 60, 70, 70, 89, 89, 95, 95, 99, 99, 107, 107, 118, 118, 121, 121, 130, 130, 137, 137, 145, 145, 158, 158, 163, 163, 163, 163, 169, 169, 179, 179, 187, 187, 201, 201, 216, 216, 228, 228, 261, 261, 358, 358, 454, 454], "q = (1, 0, 1/2) ≡ (0, 1, 1/2)": [28, 28, 36, 36, 38, 38, 56, 56, 56, 56, 79, 79, 88, 88, 93, 93, 99, 99, 105, 105, 119, 119, 121, 121, 133, 133, 135, 135, 139, 139, 152, 152, 158, 158, 163, 163, 171, 171, 173, 173, 189, 189, 199, 199, 218, 218, 241, 241, 274, 274, 358, 358, 449, 449], "q = (1/2, 1/2, 0)": [55, 55, 57, 59, 65, 65, 71, 78, 82, 83, 90, 91, 95, 98, 100, 106, 108, 109, 115, 116, 122, 122, 128, 129, 130, 131, 134, 137, 144, 147, 152, 157, 162, 165, 177, 179, 180, 181, 184, 186, 192, 194, 202, 203, 213, 215, 227, 229, 244, 244, 389, 390, 422, 424], "q = (1/2, 1/2, 1/2)": [55, 55, 58, 58, 65, 65, 76, 76, 82, 82, 92, 92, 95, 95, 102, 102, 107, 107, 117, 117, 123, 123, 127, 127, 130, 130, 137, 137, 146, 146, 155, 155, 164, 164, 177, 177, 181, 181, 184, 184, 193, 193, 204, 204, 213, 213, 228, 228, 244, 244, 390, 390, 423, 423]}, "dispersion_cm-1": {"(ζ, 0, 0)": {"ζ = 0": [0, 0, 0, 35, 41, 50, 56, 59, 63, 67, 69, 75, 80, 85, 91, 97, 100, 102, 105, 111, 113, 115, 124, 129, 130, 132, 136, 137, 143, 147, 149, 160, 160, 162, 162, 167, 168, 170, 174, 182, 188, 191, 200, 215, 216, 216, 228, 228, 258, 259, 358, 382, 436, 456], "ζ = 1/2*": [54, 55, 57, 59, 65, 65, 72, 77, 81, 87, 88, 92, 94, 99, 101, 107, 110, 110, 113, 113, 118, 123, 125, 129, 133, 133, 135, 136, 146, 147, 152, 156, 162, 167, 177, 178, 180, 181, 185, 186, 192, 194, 203, 203, 213, 214, 227, 229, 244, 245, 389, 390, 422, 424], "ζ = 1": [22, 33, 35, 36, 40, 43, 49, 50, 61, 67, 69, 78, 86, 86, 92, 93, 96, 104, 108, 109, 120, 122, 122, 124, 124, 127, 131, 140, 142, 148, 151, 154, 156, 158, 159, 164, 166, 166, 174, 180, 186, 189, 198, 198, 217, 220, 239, 242, 277, 280, 358, 358, 437, 458]}, "(0, ζ, 0)": {"ζ = 0": [0, 0, 0, 35, 41, 50, 56, 58, 66, 67, 69, 75, 82, 85, 91, 96, 97, 102, 105, 111, 113, 115, 117, 129, 130, 132, 136, 137, 144, 147, 149, 160, 161, 162, 164, 168, 168, 170, 172, 180, 182, 189, 191, 209, 216, 218, 228, 246, 258, 287, 358, 358, 436, 460], "ζ = 1/2*": [18, 20, 27, 34, 42, 45, 52, 55, 61, 67, 72, 79, 84, 85, 92, 95, 96, 97, 108, 110, 115, 119, 119, 127, 128, 131, 137, 138, 139, 148, 151, 158, 160, 160, 161, 166, 166, 168, 173, 180, 183, 189, 195, 201, 217, 218, 235, 244, 265, 285, 358, 358, 436, 459], "ζ = 1": [22, 33, 35, 36, 40, 43, 49, 50, 61, 67, 69, 78, 86, 86, 92, 93, 96, 104, 108, 109, 120, 122, 122, 124, 124, 127, 131, 140, 142, 148, 151, 154, 156, 158, 159, 164, 166, 166, 174, 180, 186, 189, 198, 198, 217, 220, 239, 242, 277, 280, 358, 358, 437, 458]}, "(0, 0, ζ)": {"ζ = 0": [0, 0, 0, 40, 41, 50, 58, 58, 63, 67, 70, 80, 82, 85, 91, 96, 97, 102, 105, 111, 113, 115, 117, 129, 130, 132, 136, 139, 143, 148, 155, 160, 161, 161, 162, 167, 168, 170, 174, 182, 186, 188, 200, 202, 216, 216, 228, 229, 259, 263, 358, 358, 452, 456], "ζ = 1/4*": [13, 15, 20, 35, 38, 49, 59, 59, 61, 64, 67, 76, 85, 89, 92, 96, 97, 103, 107, 108, 111, 117, 122, 127, 127, 133, 134, 139, 144, 146, 157, 159, 162, 162, 163, 166, 168, 170, 176, 181, 187, 188, 200, 202, 216, 216, 228, 228, 260, 263, 358, 358, 453, 456], "ζ = 1/2": [25, 25, 28, 28, 38, 38, 60, 60, 60, 60, 70, 70, 89, 89, 95, 95, 99, 99, 107, 107, 118, 118, 121, 121, 130, 130, 137, 137, 145, 145, 158, 158, 163, 163, 163, 163, 169, 169, 179, 179, 187, 187, 201, 201, 216, 216, 228, 228, 261, 261, 358, 358, 454, 454]}}, "density_of_states": {"bin_width_cm-1": 25, "percent_of_modes": [1, 5, 11, 12, 13, 15, 11, 12, 5, 5, 2, 0, 0, 0, 1, 2, 1, 3, 0]}, "mean_frequency_cm-1": 155, "mean_frequency_by_element_cm-1": {"K": 116, "Li": 323, "Cd": 97, "Cl": 148}, "debye_temperature_of_the_mean_frequency_K": 297, "widest_gap_cm-1": 71, "branch_groups": [{"branches": 50, "range_cm-1": [0, 287], "kinetic_energy_percent": {"Cl": 59, "K": 24, "Cd": 12}}, {"branches": 2, "range_cm-1": [358, 390], "kinetic_energy_percent": {"Li": 90}}, {"branches": 2, "range_cm-1": [422, 460], "kinetic_energy_percent": {"Li": 89, "Cl": 10}}], "zero_point_energy_meV_per_atom": 28.8, "vibrational_free_energy_meV_per_atom": {"50 K": 28, "100 K": 23, "200 K": 1, "298 K": -33, "600 K": -178, "1000 K": -430}, "vibrational_entropy_J_per_K_mol_atoms": {"50 K": 5.1, "100 K": 14.2, "200 K": 27.9, "298 K": 37.1, "600 K": 54.0, "1000 K": 66.6}, "isochoric_heat_capacity_J_per_K_mol_atoms": {"50 K": 9.0, "100 K": 17.0, "200 K": 22.1, "298 K": 23.5, "600 K": 24.6, "1000 K": 24.8}, "isochoric_specific_heat_at_298_K_J_per_g_K": 0.565, "mean_on_site_force_constant_N_per_m": {"K": 36, "Li": 48, "Cd": 88, "Cl": 53}, "rms_displacement_along_one_axis_at_298_K_Å": {"K": 0.168, "Li": 0.18, "Cd": 0.141, "Cl": 0.151}, "rms_displacement_along_one_axis_at_0_K_Å": {"K": 0.068, "Li": 0.099, "Cd": 0.047, "Cl": 0.064}, "rms_displacement_by_axis_at_298_K_Å": {"K": {"a": 0.143, "b": 0.169, "c": 0.188}, "Li": {"a": 0.16, "b": 0.197, "c": 0.183}, "Cd": {"a": 0.124, "b": 0.141, "c": 0.157}, "Cl": {"a": 0.143, "b": 0.148, "c": 0.161}}}, "structure": {"cell": {"a": 4.037, "b": 17.561, "c": 12.661}, "sites": [["K", "4a", 0, 0.1057, 0], ["K", "4a", 0, 0.1289, 0.3716], ["Li", "4a", 0, 0.4439, 0.2404], ["Cd", "4a", 0, 0.2091, 0.6623], ["Cl", "4a", 0, 0.0606, 0.6446], ["Cl", "4a", 0, 0.2846, 0.0232], ["Cl", "4a", 0, 0.3088, 0.3036], ["Cl", "4a", 0, 0.353, 0.6812], ["Cl", "4a", 0, 0.5016, 0.4001]], "relaxed_in": "r²SCAN+rVV10", "starting_structure": "a calculated one from the Alexandria database"}, "ground_state": {"method": "r²SCAN+rVV10", "program": "dft", "energy_above_hull_meV_per_atom": 12, "magnetic_order": "none"}, "notes_on_the_results": {"notes": ["The zone's boundary is listed only where a wave doubles the cell. The softest mode there has 37% of its kinetic energy on Cl, 33% on Cd and 29% on K. K moves furthest."]}, "run_times": {"this_property": ["r²SCAN+rVV10 single point (18 atoms, 40 k-points): 56 s on 4 vCPUs (Intel Xeon).", "r²SCAN+rVV10 single point, 144 runs: from 8 s (18 atoms, 40 k-points) to 58 s (36 atoms, 20 k-points) on 16 vCPUs, summing to 64 min.", "r²SCAN DFPT permittivity and Born charges with their ground state (18 atoms, 24 k-points, further k-points of its own for the field's response): 32 s on 16 vCPUs (Intel Xeon).", "phonopy, phonon spectrum and thermal properties from given force constants (18 atoms): 8 s on 4 vCPUs (Intel Xeon).", "phonopy, phonon density of states from given force constants (18 atoms): 4 s on 4 vCPUs (Intel Xeon).", "phonopy, phonon dispersion from given force constants (18 atoms): 2 s on 4 vCPUs (Intel Xeon).", "Together these used 17 vCPU-hours."]}}